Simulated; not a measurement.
{"formula": "Fe2Co", "space_group": "P2_1/m", "property": "magnetic ground state among collinear orders", "method": {"name": "r²SCAN", "program": "dft", "known_error": "On metals of V to Ni other than oxides and halides in our tests, it told rightly whether a magnet has a net moment or is an antiferromagnet in 82 of 96, made strong magnets' net moments 14% too large on average, and gave moments to 13 of 22 that have no magnetic order. Its competing phases and elements may have used any of our builds. Put on one zero, their energies agreed within 0.13 meV per atom in nine of ten, but about one magnetic run in fifty ended in another state."}, "notes": ["The moments are spins alone, and a site's is that within a sphere whose radius is about 0.4 of its atom's shortest bond.", "A label such as Fe1 counts that element's sites, in the structure's order.", "Moments that are too large can reverse the polarisation's sign, as they do in iron.", "r²SCAN puts the magnetic metals Cr, Fe and Co too low in energy beside many of their compounds, so one that has been made can seem unstable, most of all where that element is among its competing phases.", "In our tests r²SCAN made most magnetic metals' net moments too large, a few by over half. A weak moment can be several times too large, and even a large one may not be real."], "caution": "Some of these results are doubtful; see the notes after them.", "values": {"magnetic_order": "ferromagnetic", "kind_of_order_is_decided_in_this_method": true, "net_moment_μB_per_formula_unit": 7.27, "magnetisation_T": 2.46, "site_moments_μB": {"Fe1": 2.85, "Fe2": 2.79, "Co": 2.03}, "spin_polarisation_at_fermi_level_percent": -28, "list_of_orders": [{"order": "parallel spins", "energy_meV_per_magnetic_atom": 0}, {"order": "spins opposed in 1/3 of the Co–Fe1 pairs at 2.43 Å, none of the Co–Fe2 pairs at 2.45 Å and none of the Fe2–Fe2 pairs at 2.46 Å", "energy_meV_per_magnetic_atom": 145}, {"order": "spins opposed in none of the Co–Fe1 pairs at 2.43 Å, none of the Co–Fe2 pairs at 2.45 Å and half of the Fe2–Fe2 pairs at 2.46 Å", "energy_meV_per_magnetic_atom": 149}, {"order": "Co opposed to Fe (spins opposed in all of the Co–Fe1 pairs at 2.43 Å, all of the Co–Fe2 pairs at 2.45 Å and none of the Fe2–Fe2 pairs at 2.46 Å) (1.5 μB on Co)", "energy_meV_per_magnetic_atom": 329}]}, "measured": ["Measured on Fe2Co (phase not stated): saturation magnetisation 2.43 T (298 K, saturation induction, approximate composition)."], "structure": {"cell": {"a": 2.464, "b": 4.004, "c": 6.965, "beta": 90.25}, "sites": [["Fe", "2e", -0.0076, 0.25, 0.2558], ["Fe", "2e", 0.6605, 0.25, 0.9163], ["Co", "2e", 0.3327, 0.25, 0.5843]], "relaxed_in": "r²SCAN", "starting_structure": "a calculated one from the Alexandria database"}, "ground_state": {"method": "r²SCAN", "program": "dft", "energy_above_hull_meV_per_atom": 64}, "notes_on_the_results": {"notes": ["By their coarse meshes of k-points, the list's energies can be several meV off.", "The polarisation is averaged over about 0.1 eV, and is negative since it favours the minority spin.", "Another structure of this formula, one from Alexandria in space group Cmmm, lies 62 meV per atom below the crystal.", "This is the lowest state found from 37 collinear starts. The list's distances and energies, per Fe or Co atom, are from rougher runs with fewer k-points, on the structure relaxed from parallel spins. With the two compared states relaxed and with the full k-points, the best other state lies 135 meV per Fe or Co atom higher. The list leaves out further states, from +237 up."]}}